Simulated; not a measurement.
{"formula": "YNiSi3", "space_group": "Cmmm", "property": "relaxed structure and ground state", "method": {"name": "r²SCANh", "program": "dft", "in_general": "The crystal is relaxed with density functional theory in a plane-wave PAW code, using r²SCANh, a hybrid of r²SCAN with a tenth of exact exchange, with spin. DFT starts from a learned potential's guess (PET-MAD or PET-OMat) where that lies near the starting structure, and from the starting structure too where the guess goes far. A few collinear magnetic orders are tried wherever a moment survives, and the relaxation keeps the starting symmetry unless such an order lowers it. All this is at 0 K, for perfectly ordered crystals, without zero-point energy, spin–orbit coupling, a Hubbard U or long-range dispersion forces. Here r²SCAN relaxes each crystal first and searches its magnetic orders. r²SCANh then relaxes it again on a coarser k-mesh, and its energy is corrected to the usual mesh by the change that r²SCAN shows between the two. That leaves an error of about 2 meV per atom in an insulator, and up to 20 in a metal. Where both functionals give a crystal no moments and a gap of over 0.15 eV, and r²SCAN shows that the coarser mesh displaces its structure, that is corrected in the same way.", "caveats": ["Elemental Ni's magnetic order and energy are in doubt, since its d orbitals have several states. In our tests in HSE06, a ferromagnet of lower symmetry lay 0.05 eV per atom below the cubic one that was compared."]}, "notes": ["r²SCANh began from r²SCAN's result, and ran on a coarser k-mesh. Its energy is corrected to the usual mesh by the change that r²SCAN shows between the two, which in a metal leaves it uncertain by 5 to 20 meV per atom.", "Elemental Ni's magnetic order and energy are in doubt, since its d orbitals have several states. In our tests in HSE06, a ferromagnet of lower symmetry lay 0.05 eV per atom below the cubic one that was compared."], "structure": {"cell": {"a": 3.916, "b": 20.892, "c": 3.946}, "sites": [["Y", "4i", 0, 0.1687, 0], ["Ni", "4j", 0, 0.3904, 0.5], ["Si", "4i", 0, 0.4438, 0], ["Si", "4j", 0, 0.0563, 0.5], ["Si", "4j", 0, 0.2823, 0.5]], "relaxed_in": "r²SCANh", "starting_structure": "a calculated one from the Materials Project", "before_relaxation": {"space_group": "Cmmm", "cell": {"a": 3.916, "b": 20.938, "c": 3.96}, "sites": [["Y", "4i", 0, 0.1688, 0], ["Ni", "4j", 0, 0.3902, 0.5], ["Si", "4i", 0, 0.4438, 0], ["Si", "4j", 0, 0.0562, 0.5], ["Si", "4j", 0, 0.2825, 0.5]]}}, "values": {"volume_Å3_per_atom": 16.14, "density_g_per_cm3": 4.77, "formation_energy_eV_per_atom": -0.726, "band_gap_eV": 0.0, "magnetic_order": "none"}, "notes_on_the_results": {"notes": ["Relaxed YNiSi₃: space group Cmmm, 10 atoms in the primitive cell, 16.14 Å³ per atom, 4.77 g/cm³", "Neighbours: Y has 10 Si at 2.96 to 3.09 Å and 4 Ni at 3.04 Å. Ni has 5 Si (2 at 2.25, 1 at 2.26 and 2 at 2.27 Å) and 4 Y at 3.04 Å. Si1 has 2 Ni at 2.27 Å, 1 Si at 2.35 Å and 2 Y at 3.06 Å [4 more Si at 2.78 Å]. Si2 has 2 Ni at 2.25 Å, 1 Si at 2.35 Å and 2 Y at 3.07 Å [4 more Si at 2.78 Å]. Si3 has 1 Ni at 2.26 Å, 2 Si at 2.38 Å and 6 Y (4 at 2.96 and 2 at 3.09 Å). The shortest Y–Y distance is 3.92 Å and Ni–Ni 3.92 Å.", "Formation energy: −0.726 eV per atom, from hcp Y (space group P6_3/mmc, ferromagnetic in the lowest state that our search found in r²SCANh, unlike the real metal; the moments lower it by about 75 meV per atom), ferromagnetic fcc Ni (space group Fm-3m) and Si (space group Fd-3m).", "Magnetism: no moments. No lower state with moments came from a search in r²SCAN, or from a start with high spins in r²SCANh.", "r²SCAN had relaxed the crystal to 16.25 Å³ per atom.", "Band gap (r²SCANh): none, so it is a metal."]}, "run_times": {"this_calculation": ["r²SCAN single point, 7 runs (10 atoms): from 8 s (243 k-points, spin-polarised, light settings) to 19 s (640 k-points) on 4 vCPUs, summing to 85 s.", "r²SCAN relaxation, 2 runs (10 atoms): 15 s (240 k-points, 6 steps) and 34 s (560 k-points, 4 steps) on 4 vCPUs (Intel Xeon).", "r²SCANh single point, 3 runs (10 atoms, 100 k-points): from 96 s to 3.3 min (spin-polarised) on 16 vCPUs (AMD EPYC), summing to 7.0 min.", "r²SCANh relaxation (10 atoms, 100 k-points, 5 steps): 2.3 min on 16 vCPUs (AMD EPYC).", "Together these used 2.7 vCPU-hours."]}}